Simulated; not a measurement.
{"fragment": "CH3CHCH3", "formula": "C3H7", "face": "C49-TiSi₂(021)", "about": "Part of a network of reactions for the thermal atomic layer deposition of TiSi2 on itself. The slab was cut from the crystal at rev-vdW-DF2's lattice (a = 3.537, b = 13.585, c = 3.572 Å), and is 8.6 Å thick, with its lowest 56% of atoms held and Si outermost. In rev-vdW-DF2 it had the lowest surface energy, by only 0.1%, of 34 endings of 9 low-index faces that aren't polar, each in its smallest cell, at chemical potentials midway between those of the film's equilibria with its two neighbouring solids. In rev-vdW-DF2's tests of this slab with Cl, CO and an adatom, a finer k-mesh than the energies' moved an energy of adsorption by up to 0.010 eV (0.7%), a wider cell (where the site was the same) by 0.01 eV (0.8%), and more held layers by 0.04 eV (3.3%), where the percentages are of those energies' mean size. By rev-vdW-DF2's static energies this ending would take up more Si even at the film's Si-poor limit, so a lone fragment here binds to a face that would probably be partly covered. The solid TiSi2 of a cycle's reactions is the usual form, against which this one's static energy is -0.015 eV an atom in rev-vdW-DF2. The film is taken to be this form of the crystal, though it may grow in another, or be amorphous.", "method": "Plane-wave PAW DFT. rev-vdW-DF2 made the structures and vibrations, from starts that learned potentials proposed, and r²SCAN+rVV10, optB88-vdW and RPBE are single points on those structures. optB88-vdW is close kin to rev-vdW-DF2, so their agreement shows little, and RPBE has no dispersion, so it binds large fragments too weakly. A star marks what is adsorbed. Each fragment is alone in its cell on a clean face, where a film that grows is crowded and rough. Energies are electronic, with no zero-point energy unless they say so. The slab is Ti30Si60, with its lowest 50 atoms held, in a cell of 1.36 nm² by 25 Å, with a dipole correction. Its k-mesh is 2×2 shifted for structures and 3×3 for energies, which are extrapolated from a Gaussian smearing of 0.2 eV. Each energy had a search for lower electronic states. rev-vdW-DF2's also tested for a magnet, and the other methods have spin only where it found one. Free molecules and solids were relaxed in rev-vdW-DF2 too, in cells and meshes of their own, and each method has one cutoff for them and the slab. Atoms count as bonded within 1.22 times the sum of their covalent radii plus 0.1 Å, and hollows of different stacking aren't told apart. Wavenumbers are with the slab held still, so by the reduced mass the stretch of a bond to one of its atoms is too low, by up to about half where that atom is much the lighter.", "search": "The learned potential PET-MAD relaxed 112 starts, which were made by docking it at random sites. It then tried 64 changes to the lowest. Another learned potential relaxed 144 more starts. DFT relaxed 5 of the proposed structures.", "known_errors": ["Against 9 binding energies of H, O and small molecules on Ru, Rh and Ir, derived from measurements, the mean absolute error was 0.33 eV (29% of the mean size) in rev-vdW-DF2, 0.49 (43%) in r²SCAN+rVV10, 0.33 (29%) in optB88-vdW and 0.29 (25%) in RPBE. In rev-vdW-DF2, all of them were too strong. RPBE's error is mostly that of NH₃ and two alkanes, which it binds too weakly or not at all. In rev-vdW-DF2, 7 differences between them of over 0.2 eV (0.61 on average) were 25% off, and 100% had the right sign. So rev-vdW-DF2 missed our pass mark (0.2 eV and 25%, with differences under 50% off and 85% right in sign). Trends between faces are barely tested. No measured case had a halogen, a precursor or a large ligand, or was on Mo or a compound.", "A random 75 early fragments were searched again, about three times as hard and from another seed. In rev-vdW-DF2 that found a state over 0.1 eV lower (3% of a mean formation energy) in 6 of them, by at most 0.8 eV. The larger ones among them had had about 50 to 65 starts on PET-MAD, where later ones have 112."], "first_starts_that_became_something_else_on_PET-MAD": {"CH3CHCH2* + H*": 2}, "formation_energy_eV": {"reaction": "3 CH4(g) → CH3CHCH3* + 2.5 H2(g)", "rev-vdW-DF2": 1.09, "r²SCAN+rVV10": 1.22, "optB88-vdW": 1.08, "RPBE": 2.18, "range": "1.10 eV, 79% of their mean size (0.14 eV without RPBE)", "signs": "agree"}, "in_rev-vdW-DF2": {"bonded": "C to 1 Si", "bonds_to_the_slab_Å": {"C5–Si(s)": [1.95]}, "own_bonds_Å": {"C1–C5": 1.53, "C5–C7": 1.53}, "bader_charge_e": -0.64, "bader_charges_e": {"C1": 0.02, "C5": -0.6, "C7": 0.02}, "work_function_eV": {"clean": 4.95, "with_it": 4.58}, "largest_move_of_a_slab_atom_Å": 0.15, "poses_and_their_eV_above_it_on_the_structures_mesh": [["C to 1 Si", 0.0], ["C to 1 Si", 0.08]], "structure_Å": "C1 0.00 0.00 2.17; H2 -0.50 0.83 1.65; H3 0.44 0.40 3.10; H4 -0.77 -0.74 2.45; C5 1.10 -0.65 1.32; H6 1.83 0.18 1.09; C7 1.88 -1.66 2.17; H8 2.77 -2.05 1.66; H9 2.22 -1.17 3.10; H10 1.24 -2.51 2.45; Si(s) 0.42 -1.43 -0.34"}, "run_times": ["a search for a fragment's poses with the learned potential PET-MAD (100 atoms): 427 s on 16 vCPUs (AMD EPYC).", "relaxations with a learned potential, and not DFT (100 atoms): 27 s on one shared H100.", "rev-vdW-DF2 relaxation of a slab, 6 runs (90 to 100 atoms): 52 to 316 s each on 16 vCPUs (AMD EPYC, Intel Xeon).", "rev-vdW-DF2 single point on a slab, with a search for lower electronic states, 3 runs (90 to 100 atoms): 31 to 377 s each on 16 vCPUs (AMD EPYC, Intel Xeon).", "r²SCAN+rVV10 single point on a slab, with a search for lower electronic states, 2 runs (90 to 100 atoms): 119 to 287 s each on 16 vCPUs (AMD EPYC, Intel Xeon).", "optB88-vdW single point on a slab, with a search for lower electronic states, 2 runs (90 to 100 atoms): 33 to 85 s each on 16 vCPUs (AMD EPYC, Intel Xeon).", "RPBE single point on a slab, with a search for lower electronic states, 2 runs (90 to 100 atoms): 39 to 44 s each on 16 vCPUs (AMD EPYC).", "rev-vdW-DF2 force constants of an adsorbate by finite differences in the DFT code, 2 runs (100 atoms): 692 to 710 s each on 16 vCPUs (AMD EPYC, Intel Xeon)."]}